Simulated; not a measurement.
{"material": "perovskite SrHfO₃ with 1 Sr for Hf and 1 O vacancy in 8 formula units, in the lowest arrangement found, stress-free", "wanted": "its permittivity, soft modes and gap, as a capacitor's dielectric", "series": ["perovskite SrHfO₃ with 1 M for Hf and 1 O vacancy in 8 formula units, in the lowest arrangement found, stress-free: M changes"], "method": "Plane-wave PAW DFT in VASP 6.6.1 (a patched build, r10), at 0 K and without spin, in a neutral periodic cell, Sr₉Hf₇O₂₃. It has a cutoff of 600 eV, mostly the GW potentials, a correction for Pulay stress, and 8 k-points, moved a quarter of a step off Γ. The learned potential PET-MAD relaxed all 3 distinct arrangements of the added and missing atoms. It then searched for distortions from 40 shaken starts, and PBEsol relaxed its lowest 3 minima and went on from the lowest. Each functional relaxed the atoms and the lattice itself, and went on downhill wherever a vibration at Γ was unstable, alone or with a strain, whose stiffness was taken from the learned potential. So only distortions with this cell's period were tried. Force constants are by central differences: along all 114 directions in PBEsol, and along the soft and polar ones (21 in r²SCAN+rVV10 and 24 in the LDA) in the others, with PBEsol's between the rest. Optical permittivities and Born charges are by perturbation theory, which VASP doesn't have for meta-GGAs. So each permittivity that is labelled r²SCAN+rVV10 has that functional's structure and forces, but PBEsol's optical part and Born charges on that structure. For fields of 1 MV/cm, the atoms are relaxed at fixed strain under the field's forces on their zero-field Born charges, with the symmetry that the field leaves. Gaps are on a finer mesh through Γ. A hybrid's is for the r²SCAN+rVV10 structure, as PBEsol's gap there plus the hybrid's change from it on a coarse mesh. The dielectric-dependent hybrid is PBE0 with its share of exact exchange set to 1 over PBEsol's mean optical permittivity there.", "definitions": "Permittivities are relative and at fixed strain, for one domain with classical ions at 0 K, and have no part from moving walls, hopping defects or carriers. a, b and c are the conventional axes of the ideal perovskite structure, as this cell deforms them. Where it shears them, values along a, b and c are along the three perpendicular directions that lie nearest to them. A mean is a third of the trace. A numerical range is for every force constant being 0.1 eV/Å² stiffer or softer, and a permittivity is given as over a value where a direction that carries a dipole is too flat to resolve. The permittivity between two fields is the change in electric displacement over the change in field, each applied to the relaxed cell. An axis's soft mode is the lowest transverse vibration that gives at least a tenth of the ions' permittivity along it, or else the one that gives most. Where several give about a tenth, a slight change in the forces can change which that is. A negative frequency is an imaginary one. A polar distortion is one that allows a polarisation which the ions on their ideal sites wouldn't, and may be only a dopant's off-centring. Shifts are from the nearest ideal sites, less the anions' mean shift. Their polarisation has no part from the electrons, and includes that of the atoms that move around a dopant or vacancy, which isn't ferroelectricity. Space groups hold within 0.012 Å, and coordinations are Hoppe's effective ones. A cell's framework is the bonds of the cations on Hf's sites, up to 1.3 times each one's mean length. The cell counts as its phase while it keeps most of the ideal framework's bonds, gains few others, and keeps roughly its shape, so it may be tilted, distorted, or rebuilt around a dopant.", "known_errors": ["Against measurements, where the first method is judged by marks that were set beforehand. In these checks alone, a cell with any polar distortion counts as having a 1/ε of 0, since none of the measured crystals is ferroelectric.", "1/ε of zirconates, hafnates, scandates and like perovskites at room temperature, in r²SCAN+rVV10, PBEsol and the LDA: 22 values are off by a mean 10%, 13% and 11%, or with signs −2.5%, −8% and −2.3% (mark 20%). That passes.", "1/ε between undoped oxides or their axes, in r²SCAN+rVV10, PBEsol and the LDA: 20 changes are off by 23%, 24% and 26% of their mean size (mark 50%); the sign is right in 20, 20 and 20 of 20 (mark 80%). That passes. Scored again afterwards, with each polar cell's own permittivity: 20 changes are off by 24%, 26% and 26% of their mean size; the sign is right in 20, 19 and 20 of 20.", "1/ε with doping or alloying, in rutile, perovskites and MgO, where Al in rutile has only a sign, in r²SCAN+rVV10, PBEsol and the LDA: 7 changes are off by 132%, 122% and 136% of their mean size (mark 50%); the sign is right in 8, 5 and 7 of 10 (mark 80%). That misses. Scored again afterwards, with each polar cell's own permittivity: 7 changes are off by 62%, 72% and 63% of their mean size; the sign is right in 8, 6 and 7 of 10.", "The permittivity in a field has no check against measurements for such oxides.", "Undoped oxides' soft modes at room temperature, in r²SCAN+rVV10, PBEsol and the LDA: 11 values are off by a mean 17%, 27% and 15%, or with signs −14%, −27% and −9% (mark 15%). That misses.", "Undoped oxides' lattice constants at room temperature, in r²SCAN+rVV10, PBEsol and the LDA: 12 values are off by a mean 0.2%, 0.3% and 1.2%, or with signs −0.2%, −0.3% and −1.2% (mark 0.5%). That passes.", "Undoped oxides' optical permittivity, which for the first method is PBEsol's on its structure, in r²SCAN+rVV10, PBEsol and the LDA: 7 values are off by a mean 15%, 16% and 15%, or with signs 15%, 16% and 15% (mark 10%). That misses.", "Undoped oxides' gaps, mostly optical ones, in HSE06, the dielectric-dependent hybrid, r²SCAN+rVV10, PBEsol and the LDA: 18 values are off by a mean 8%, 6%, 29%, 42% and 40%, or with signs −2.6%, 3.0%, −29%, −42% and −40% (mark 10%); 11 changes are off by 38%, 20%, 38%, 48% and 43% of their mean size (mark 50%); the sign is right in 10, 11, 10, 9 and 10 of 11 (mark 80%). That passes.", "A ferroelectric cell's permittivity is that of one frozen domain. So a dopant or strain that makes it more polar can lower it here, and yet raise it at room temperature, by bringing the Curie point nearer. No such permittivity has a check against measurements.", "A finer k-mesh moved a soft mode's force constant by up to 0.1 eV/Å² in rutile, anatase and SrTiO₃, which is about 3% of a permittivity of 100, and 30% of one of 1,000. Equivalent axes can differ by as much. Four cases were repeated whole on finer meshes, which moved their gaps by under 1%.", "In the first 63 repeats in Quantum ESPRESSO, with other potentials, PBEsol's 1/ε differed by a median 3%. Soft crystals differed more: KTaO₃'s permittivity was about 330 here and 2,500 there, and BaO's 109 and 75.", "A doped cell is one arrangement, and not an average over them. So the arrangement, and the cell's shape, can decide the sign of a change, and of a trend with the share.", "The learned potential slightly favours polar forms. Of the first 135 cells that were searched again from another seed, two ended lower, by 1 and 4 meV per formula unit. "], "static_permittivity_along_a_b_c": {"r²SCAN+rVV10": [28.6, 26.6, 27.3], "PBEsol": [30.5, 28.3, 29.0], "LDA": [28.2, 26.0, 26.5]}, "mean_static_permittivity": {"r²SCAN+rVV10": 27.5, "PBEsol": 29.3, "LDA": 26.9}, "principal_static_permittivities": {"r²SCAN+rVV10": [24.4, 28.7, 29.4], "PBEsol": [26.7, 29.4, 31.7], "LDA": [24.8, 26.3, 29.5]}, "optical_permittivity_along_a_b_c": {"PBEsol on the r²SCAN+rVV10 structure": [4.3, 4.33, 4.28], "PBEsol": [4.3, 4.32, 4.28], "LDA": [4.33, 4.35, 4.31]}, "along a (the most polarisable axis in PBEsol)": {"static_permittivity's_numerical_range": {"r²SCAN+rVV10": [27.4, 30.2], "PBEsol": [29.1, 32.5], "LDA": [27.0, 30.1]}, "permittivity_between_fields_of_±1_MV_per_cm": {"r²SCAN+rVV10": 28.5, "PBEsol": 30.4, "LDA": 28.2}, "polarisation_gained_in_each_field_uC_per_cm2": {"r²SCAN+rVV10": [2.42, 2.45], "PBEsol": [2.58, 2.62], "LDA": [2.39, 2.43]}, "energy_stored_in_each_field_J_per_cm3": {"r²SCAN+rVV10": [1.21, 1.22], "PBEsol": [1.29, 1.31], "LDA": [1.19, 1.22]}}, "soft_mode_along_a_b_c_per_cm": {"r²SCAN+rVV10": [53, 66, 72], "PBEsol": [190, 220, 199], "LDA": [196, 136, 205]}, "its_share_of_the_ions'_permittivity": {"r²SCAN+rVV10": [0.1, 0.12, 0.11], "PBEsol": [0.08, 0.1, 0.09], "LDA": [0.09, 0.09, 0.11]}, "the_cell's_lowest_and_highest_optical_vibration_per_cm": {"PBEsol": [50, 796]}, "gap_eV": {"r²SCAN+rVV10": 2.87, "PBEsol": 2.55, "LDA": 2.49, "HSE06": 3.98, "dielectric-dependent hybrid": 4.56}, "dielectric-dependent_hybrid's_share_of_exact_exchange": 0.232, "space_group": {"r²SCAN+rVV10": "P1, with a polar distortion", "PBEsol": "P1, with a polar distortion", "LDA": "P1, with a polar distortion"}, "a_b_c_A": {"r²SCAN+rVV10": [4.113, 4.076, 4.137], "PBEsol": [4.107, 4.078, 4.132], "LDA": [4.069, 4.039, 4.096]}, "angles_deg": {"r²SCAN+rVV10": [89.8, 89.8, 90.5], "PBEsol": [89.9, 89.8, 90.6], "LDA": [89.8, 89.8, 90.7]}, "volume_per_formula_unit_A3": {"r²SCAN+rVV10": 69.36, "PBEsol": 69.2, "LDA": 67.32}, "mean_polar_shift_of_Hf_along_a_b_c_A": {"r²SCAN+rVV10": [0.014, 0.056, -0.031], "PBEsol": [0.017, 0.058, -0.034], "LDA": [0.017, 0.057, -0.034]}, "polarisation_of_the_ions'_shifts_by_formal_charges_uC_per_cm2": {"r²SCAN+rVV10": 11.5, "PBEsol": 12.1, "LDA": 12.2}, "mean_angle_at_the_anions_that_join_octahedra_deg": {"r²SCAN+rVV10": 155.7, "PBEsol": 154.8, "LDA": 154.0}, "what_explains_them_in_r²SCAN+rVV10": {"by_element": {"Sr": {"mean_bond_A": 2.614, "shortest_bond_A": 2.297, "coordination": 7.0, "largest_shift_A": 0.34, "mean_PBEsol_born_charge_along_a_b_c_e": [2.51, 2.58, 2.52]}, "Hf": {"mean_bond_A": 2.075, "shortest_bond_A": 1.883, "coordination": 5.7, "largest_shift_A": 0.22, "mean_PBEsol_born_charge_along_a_b_c_e": [5.46, 5.22, 5.45]}, "O": {"largest_shift_A": 0.7, "mean_PBEsol_born_charge_along_a_b_c_e": [-2.64, -2.6, -2.64]}}, "framework's_bonds": {"ideal": 46, "lost": 0, "new": 0}, "cations_on_the_sites_beside_each_anion_vacancy": ["Hf Sr"], "valence_edge": {"over_the_mean_potential_at_the_oxygen_cores_eV": 122.09, "elements'_shares": {"O": 0.89, "Sr": 0.07, "Hf": 0.05}}, "conduction_edge": {"over_the_mean_potential_at_the_oxygen_cores_eV": 124.95, "elements'_shares": {"Sr": 0.44, "Hf": 0.31, "O": 0.25}}}, "changes": {"from": "perovskite SrHfO₃, stress-free", "1000 over the mean static permittivity": {"r²SCAN+rVV10": 0.0, "PBEsol": 0.9, "LDA": 1.2, "methods_agree_on_the_sign": "too close to tell"}, "the permittivity between fields of ±1 MV/cm along the most polarisable axis": {"r²SCAN+rVV10": 0.4, "PBEsol": -1.0, "LDA": -1.0, "methods_agree_on_the_sign": "too close to tell"}, "the gap, in eV": {"r²SCAN+rVV10": -1.91, "PBEsol": -1.63, "LDA": -1.65, "HSE06": -1.88, "dielectric-dependent hybrid": -1.83, "methods_agree_on_the_sign": "yes"}}, "r²SCAN+rVV10_structure": {"cell_A": [[8.226, -0.034, 0.013], [-0.034, 8.152, 0.013], [0.013, 0.013, 8.274]], "fractional_positions": {"Sr": "0.9864 0.0119 0.0048; 0.9989 0.9916 0.4740; 0.9817 0.5321 0.9995; 0.0069 0.5012 0.4952; 0.5081 0.0212 0.0157; 0.5333 0.9834 0.4829; 0.4754 0.5230 0.9899; 0.5202 0.4838 0.4984; 0.2509 0.7788 0.7475", "Hf": "0.2536 0.2506 0.2476; 0.2434 0.2720 0.7546; 0.2536 0.7538 0.2499; 0.7550 0.2555 0.2451; 0.7545 0.2431 0.7467; 0.7491 0.7463 0.2469; 0.7474 0.7478 0.7487", "O": "0.2424 0.1916 0.9934; 0.0041 0.2182 0.2648; 0.2890 0.0061 0.2946; 0.2654 0.2843 0.5028; 0.0088 0.1795 0.7256; 0.3168 0.7958 0.0189; 0.9977 0.7822 0.2036; 0.2240 0.5001 0.2085; 0.1795 0.7391 0.4822; 0.9783 0.7867 0.8148; 0.2011 0.4943 0.7973; 0.7822 0.2621 0.9959; 0.5050 0.2840 0.2213; 0.7216 0.0004 0.2324; 0.7305 0.2245 0.4962; 0.4962 0.2714 0.7664; 0.6932 0.9955 0.7680; 0.7073 0.7149 0.0047; 0.5028 0.7198 0.3020; 0.7895 0.4999 0.2792; 0.7845 0.7787 0.4985; 0.5137 0.6850 0.7084; 0.7982 0.4895 0.7230"}}, "run_times": ["a search with the learned potential PET-MAD (39 atoms): 386 s on 16 vCPUs (AMD EPYC).", "PBEsol relaxation in VASP, 4 runs (39 atoms): 210 to 635 s each on 32 vCPUs (AMD EPYC, Intel Xeon).", "PBEsol forces on displaced atoms in VASP, 13 runs (39 atoms): 1,118 to 2,272 s each on 32 vCPUs (AMD EPYC, Intel Xeon).", "r²SCAN+rVV10 relaxation in VASP (39 atoms): 1,013 s on 32 vCPUs (Intel Xeon).", "PBEsol permittivity and Born charges by perturbation theory in VASP, 2 runs (39 atoms): 875 to 1,616 s each on 32 vCPUs (AMD EPYC).", "r²SCAN+rVV10 forces on displaced atoms in VASP, 8 runs (39 atoms): 897 to 1,280 s each on 32 vCPUs (AMD EPYC, Intel Xeon).", "r²SCAN+rVV10 relaxation under constant forces in VASP, 2 runs (39 atoms): 850 to 917 s each on 32 vCPUs (AMD EPYC, Intel Xeon).", "r²SCAN+rVV10 levels on a fine mesh in VASP (39 atoms): 583 s on 32 vCPUs (AMD EPYC).", "PBEsol relaxation under constant forces in VASP, 2 runs (39 atoms): 207 to 836 s each on 32 vCPUs (AMD EPYC, Intel Xeon).", "PBEsol levels on a fine mesh in VASP, 2 runs (39 atoms): 557 to 698 s each on 32 vCPUs (AMD EPYC).", "LDA relaxation in VASP (39 atoms): 458 s on 32 vCPUs (AMD EPYC).", "LDA forces on displaced atoms in VASP, 6 runs (39 atoms): 202 to 1,316 s each on 32 vCPUs (AMD EPYC, Intel Xeon).", "LDA permittivity and Born charges by perturbation theory in VASP (39 atoms): 736 s on 32 vCPUs (AMD EPYC).", "LDA relaxation under constant forces in VASP, 2 runs (39 atoms): 249 to 288 s each on 32 vCPUs (AMD EPYC, Intel Xeon).", "LDA levels on a fine mesh in VASP (39 atoms): 653 s on 32 vCPUs (AMD EPYC).", "HSE06 single point in VASP (39 atoms): 1,318 s on 32 vCPUs (AMD EPYC).", "dielectric-dependent hybrid single point in VASP (39 atoms): 1,088 s on 32 vCPUs (AMD EPYC)."]}